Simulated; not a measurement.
{"formula": "Ba2AgNpS5", "space_group": "Cmc2_1", "property": "effective masses", "method": {"name": "r²SCAN+rVV10 without spin–orbit coupling or phonons, as the bare bands' conductivity masses, averaged over each edge's carriers at 300 K", "program": "The DFT code and BoltzTraP2 26.3.1", "known_error": "We have no test on magnets or on bands as narrow as its electrons', whose masses depend strongly on the functional, and whose real carriers often hop as small polarons."}, "notes": ["A carrier's mass is the harmonic mean over directions.", "The distance to the next band is the least at one k-point, among the states within 0.1 eV of the edge.", "The moments are held in their order, which a real crystal may have lost at 300 K. Another order, even of nearly the same energy, can halve or double a heavy mass.", "Values are capped at 50 mₑ. A heavier mass is only rough, and the interpolation's noise can make it far too light.", "In reality an actinide's 5f bands are much changed by spin–orbit coupling and by correlation, which are left out, so the figures for any edge that is made of them are only a rough guide.", "Coordinates of k are in the reciprocal axes of the conventional cell.", "The remaining notes are on the crystal's structure and ground state.", "A partly filled 5f shell has several states in r²SCAN, and a calculation can end in one that is up to 0.1 eV per atom above the lowest, with another gap and another ranking of the magnetic orders.", "The ground state's moments on neptunium are the spins alone, without the orbital moments that spin–orbit coupling brings. The real moments on neptunium, and their order, may be quite different, or they may vanish.", "r²SCAN puts the filled 5f levels of neptunium too high and the empty ones too low, so the real gap may be much wider than r²SCAN's.", "With spin–orbit coupling a gap in r²SCAN+rVV10 is usually too narrow, so it needn't be nearer the real one than the gap without.", "r²SCAN+rVV10 can choose the wrong magnetic order, or give one to a crystal that really has none."], "caution": "Some of these results are doubtful; see the notes after them.", "values": {"electron_mass_mₑ": 8.5, "electron_masses_by_direction_mₑ": {"along b": 3.4, "along a": 18, "along c": "over 50"}, "electron_density_of_states_mass_mₑ": 13, "effective_density_of_conduction_states_at_300_K_per_cm3": 1.1e+21, "conduction_bottom_at": "zone-boundary point k = (0, 1, 0)", "distance_to_the_next_conduction_band_of_its_spin_eV": 0.0, "hole_mass_mₑ": 2.6, "hole_masses_by_direction_mₑ": {"along c": 1.6, "along a": 2.5, "along b": 9.7}, "hole_density_of_states_mass_mₑ": 3.0, "effective_density_of_valence_states_at_300_K_per_cm3": 1.3e+20, "valence_top_at": "zone-boundary point k = (0, 1, 0)", "distance_to_the_next_valence_band_of_its_spin_eV": 0.09}, "structure": {"cell": {"a": 4.147, "b": 17.751, "c": 12.733}, "sites": [["Ag", "4a", 0, 0.0576, 0], ["Ba", "4a", 0, 0.3774, 0.1237], ["Ba", "4a", 0, 0.3892, 0.7465], ["Np", "4a", 0, 0.2973, 0.4221], ["S", "4a", 0, 0.0034, 0.6725], ["S", "4a", 0, 0.1534, 0.4329], ["S", "4a", 0, 0.1988, 0.0624], ["S", "4a", 0, 0.2105, 0.7857], ["S", "4a", 0, 0.4373, 0.3895]], "relaxed_in": "r²SCAN+rVV10", "starting_structure": "a calculated one from the Alexandria database"}, "ground_state": {"method": "r²SCAN+rVV10", "program": "dft", "energy_above_hull_meV_per_atom": 64, "magnetic_order": "antiferromagnetic"}, "notes_on_the_results": {"notes": ["Electrons, whose edge lies at the zone-boundary point k = (0, 1, 0): 3.42 mₑ along b, 18.3 along a and 140 along c, with a harmonic mean of 8.47. Their density-of-states mass, with all bands and valleys, is 12.8 mₑ. At the edge's own wavevector, the next band of its spin lies 0.12 eV higher. Among the states within 0.1 eV of the edge, that vertical distance falls to zero.", "HSE06 puts the conduction bottom at zone-boundary point k = (0.5, 0.5, 0.5), so the electrons' masses may differ from these."]}, "run_times": {"this_property": ["r²SCAN+rVV10 single point with band energies, 6 runs (18 atoms, 180 k-points, spin-polarised): from 3.6 min (bands at 259 k-points) to 14 min (bands at 320 k-points) on 16 vCPUs, summing to 62 min.", "BoltzTraP2, band interpolation and Boltzmann transport (18 atoms, 18 bands, 634 irreducible k-points): 28 s on 4 vCPUs (Intel Xeon).", "Together these used 16 vCPU-hours."]}}